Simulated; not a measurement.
{"title": "On SnF₄(001), HCl hands one Cl to one Sn atom, and leaves with one of the surface's halogen atoms", "sort": "barrier of a ligand exchange", "process": "A model of a step in thermal atomic layer etching. Materials and reagents are varied systematically, so this pair needn't be a known or workable etch.", "equation": "F* + HCl → Cl* + HF", "notation": "A star marks what is bound to the surface. Each gas is the one written molecule, though some would condense or form dimers, as those of Al and Ga do strongly.", "surface": "SnF₄(001). The reacting atom is one of the top Sn atoms, chosen for its low coordination. It starts with 6 F as neighbours, of which 2 F are terminal. Only paths that hand the ligand to that atom were searched.", "series": [{"series": "On fluorides and fluorinated surfaces, HCl hands one Cl to a metal atom, and leaves with one of the surface's halogen atoms", "what_changes": "the surface", "here": "SnF₄(001)"}, {"series": "On SnF₄(001), a reagent hands one Cl to one Sn atom, and leaves with one of the surface's halogen atoms", "what_changes": "the reagent", "here": "HCl"}, {"series": "On SnF₄(001), HL hands one L to one Sn atom, and leaves with one of the surface's halogen atoms", "what_changes": "the ligand L", "here": "Cl"}], "method": {"slab": "The slab was cut from the crystal, at r²SCAN+rVV10's lattice, as a stoichiometric and nonpolar one whose ending the learned potential PET-MAD chose. Both its sides were relaxed in r²SCAN+rVV10 before its lowest atoms were held. For this record DFT relaxed all but the 40 held atoms of the slab's 150 (Sn₃₀F₁₂₀), in a periodic cell of 12.84 by 12.84 Å at 90° (1.65 nm²) that is 25 Å high.", "dft": "Plane-wave PAW DFT, with a cutoff of 570 eV (around which the plane waves fade out), the Γ point alone, Gaussian smearing of 0.02 eV and a dipole correction. Each gas is one molecule in a box, at the same cutoff. Structures were converged on r²SCAN+rVV10's own forces, to 0.03 eV/Å unless a doubt says otherwise, by our optimiser, in which a learned potential only chooses the next point. Each energy is then a single point with a search for lower electronic states, magnetic ones included. The values in HSE06-D3(BJ), rev-vdW-DF2, RPBE and ωB97M-V are such single points on r²SCAN+rVV10's structures, and not those methods' own minima or saddles. RPBE has no dispersion term, so can put a state that dispersion binds, as it does a large adsorbed molecule, far too high.", "search": "Paths were searched with the potential PET-MAD (PET-MAD-S 1.6, learned from r²SCAN without spin), with D3(BJ) added. From 15 choices of reacting atoms it relaxed 336 poses with the bonds half made, tried to climb from 48 of them to saddles, and drove the bonds from 30 other starts, and found 21 paths, repeats included. The choices were of these sorts: H goes to a terminal F of the same Sn atom; H goes to a terminal F that isn't bonded to that Sn atom; H goes to a bridging F of the same Sn atom. 3 of the lowest paths were then tried in the DFT run that was kept. A path, or another reaction altogether, may exist. Where a path's products lie above its saddle, it was ranked mostly by their energy in the potential.", "zero_point_terms": "They are harmonic, from the vibrations of 9 atoms at and around the reacting bonds, with all the others held.", "warnings": "The optimiser's points go through the program's interface for dynamics, which can warn of a trajectory's energy whenever the search jumps to an unrelated structure. A real change of electronic state at a given structure shows against its single point, and is then listed as a doubt."}, "known_errors": ["This sort missed our check against the temperatures at which chlorosilanes begin to exchange Cl for F on fluoride powders, which tests only an order. Over 14 cases, the path's highest point over the free reagent in r²SCAN+rVV10 put 16 of 22 like pairs (73%) in the measured order, where the mark was 75% and chance gives 50%. No other reagent or sort of surface was tested. Si(CH₃)₄, which doesn't react, lay above SiCl₄ on 5 of the 5 fluorides that have both values, where the mark was 5 of 6. No single step's measured barrier was found.", "A search with twice the effort and another seed led DFT to a highest saddle or a product over 0.1 eV lower in 8 of 28 repeated cases (by up to 1.19 eV), and to another sort of outcome in 3. On bare oxides alone, it found a lower one in 4 of 7. A finer k-mesh changed 14 cases' energies by 0.003 eV on average (0.4% of their mean size), and by at most 0.01.", "Molecules and crystals passed our check of the changes between like cases, against measured or tabulated enthalpies, which include the vibrations that these energies lack. r²SCAN+rVV10's mean errors, with their shares of the enthalpies' mean size, were 0.17 eV (5%) for 19 sublimations of halides, 0.10 eV (9%) for 13 gaseous dimers and adducts, 0.31 eV (33%) for 9 gas reactions that each exchange two to four F for Cl (half of it from InF₃ alone) and 0.33 eV (35%) for 4 reactions that form gaseous acetylacetonates. In the first two groups its values mostly lie above the enthalpies. On r²SCAN+rVV10's structures the four shares were 4, 8, 50 and 52% in HSE06-D3(BJ); 11, 10, 39 and 46% in rev-vdW-DF2; 43, 42, 41 and 53% in RPBE; 4, 5, 35 and 24% in ωB97M-V.", "Energies are electronic ones, extrapolated to no smearing, with no zero-point, thermal or entropy terms and no spin–orbit coupling. They hold for this slab and coverage, and the slab's size wasn't varied for this case.", "No deeper bound state was searched for in this case."], "reacting_bonds": {"where_the_product's_search_began": "H goes to a terminal F of the same Sn atom", "bonds_to_form": ["Cl152–Sn13", "H151–F79"], "bonds_to_break": ["H151–Cl152"], "bonds_free_to_break_or_stay": ["F79–Sn13"]}, "outcome": "No path for this step was found, so the barrier is unknown. The search ended thus: “It reacted in another way first.” The product is the lowest that a separate search with the potential found, relaxed by DFT.", "values": [{"quantity": "barrier", "definition": "No path was found.", "eV": null}, {"quantity": "adsorption energy", "definition": "The energy of the adsorbed complex less that of the reactants apart. It's negative where the gas binds, before it reacts. Only places near the reacting sites were searched.", "eV": {"r²SCAN+rVV10": -0.28, "HSE06-D3(BJ)": -0.21, "rev-vdW-DF2": -0.18, "RPBE": 0.18, "ωB97M-V": -0.25}, "agreement": "The slab's 4 methods with dispersion agree on the sign, and span 0.10 eV, or 36% of r²SCAN+rVV10's value. RPBE, without dispersion, has the opposite sign to r²SCAN+rVV10.", "zero_point_term_to_add_eV": {"r²SCAN+rVV10": 0.05}}, {"quantity": "reaction energy", "definition": "The energy of the products apart less that of the reactants apart. It's negative where the step releases energy.", "eV": {"r²SCAN+rVV10": -0.3, "HSE06-D3(BJ)": -0.43, "rev-vdW-DF2": -0.33, "RPBE": -0.2, "ωB97M-V": -0.36}, "agreement": "The slab's 4 methods with dispersion agree on the sign, and span 0.13 eV, or 43% of r²SCAN+rVV10's value. RPBE, without dispersion, has the same sign as r²SCAN+rVV10.", "zero_point_term_to_add_eV": {"r²SCAN+rVV10": 0.04}}], "notes": ["DFT also converged a saddle of a proposed path, at +0.36 eV from the reactants apart, which isn't on the path that is given."], "states": {"about": "All of these are r²SCAN+rVV10's, unless a key names another method. An atom's number is its place in the cell, and a bonded neighbour is any atom within about 1.3 times the sum of the covalent radii, which at a saddle can be a mere contact. Energies count from the surface before the step, with any arriving gas far away. Stiff vibrations are the harmonic ones above 1300 cm⁻¹, of the atoms around the reacting bonds alone. A slab's gap and edges are those of the whole thin slab at its k-points, surface states and underside included, so they aren't the material's own. Where a molecule has no bound empty level, its LUMO is a state of its box. The dipole is the whole cell's, and is positive where its positive end is on top.", "in_order": [{"state": "the surface before the step", "is": "a minimum", "lengths_Å": {"F79–Sn13": 1.87}, "bonded_neighbours_Å": {"Sn13": "F79 1.87, F80 1.89, F117 2.03, F78 2.03, F83 2.03, F92 2.03", "F79": "Sn13 1.87"}, "bader_charges_e": {"Sn13": 2.87, "F79": -0.66}, "gap_eV": {"r²SCAN+rVV10": 4.47, "HSE06-D3(BJ)": 5.94}, "band_edges_from_the_vacuum_eV": {"r²SCAN+rVV10": {"highest_filled": -11.32, "lowest_empty": -6.85}, "HSE06-D3(BJ)": {"highest_filled": -12.55, "lowest_empty": -6.61}}, "dipole_e_Å": 0.0}, {"state": "the arriving gas", "is": "a molecule of HCl", "lengths_Å": {"H151–Cl152": 1.28}, "stiff_vibrations_per_cm": [2969], "bonded_neighbours_Å": {"H151": "Cl152 1.28", "Cl152": "H151 1.28"}, "bader_charges_e": {"H151": 0.29, "Cl152": -0.29}, "homo_lumo_gap_eV": {"r²SCAN+rVV10": 7.77, "HSE06-D3(BJ)": 8.29}}, {"state": "the adsorbed complex", "is": "a minimum off the path, the lowest that was found with the gas whole, which may lie at another site", "energy_eV": -0.28, "lengths_Å": {"H151–Cl152": 1.29, "H151–F79": 2.05, "Cl152–F106": 3.02}, "stiff_vibrations_per_cm": [2890], "bonded_neighbours_Å": {"F79": "Sn13 1.89", "F106": "Sn19 1.87", "H151": "Cl152 1.29", "Cl152": "H151 1.29"}, "bader_charges_e": {"F79": -0.68, "F106": -0.67, "H151": 0.33, "Cl152": -0.31, "sum over the atoms from the gas": 0.03}, "gap_eV": {"r²SCAN+rVV10": 1.99, "HSE06-D3(BJ)": 2.94}, "dipole_e_Å": 0.07}, {"state": "the surface after the step", "is": "a minimum", "lengths_Å": {"Cl152–Sn13": 2.27}, "bonded_neighbours_Å": {"Sn13": "F80 1.89, F92 2.05, F117 2.05, F83 2.05, F78 2.05, Cl152 2.27", "Cl152": "Sn13 2.27"}, "bader_charges_e": {"Sn13": 2.7, "Cl152": -0.46}, "gap_eV": {"r²SCAN+rVV10": 3.22, "HSE06-D3(BJ)": 4.21}, "band_edges_from_the_vacuum_eV": {"r²SCAN+rVV10": {"highest_filled": -9.85, "lowest_empty": -6.64}, "HSE06-D3(BJ)": {"highest_filled": -10.59, "lowest_empty": -6.39}}, "dipole_e_Å": 0.2}, {"state": "the leaving gas", "is": "a molecule of HF", "lengths_Å": {"H151–F79": 0.92}, "stiff_vibrations_per_cm": [4092], "bonded_neighbours_Å": {"F79": "H151 0.92", "H151": "F79 0.92"}, "bader_charges_e": {"F79": -0.72, "H151": 0.72}, "homo_lumo_gap_eV": {"r²SCAN+rVV10": 9.74, "HSE06-D3(BJ)": 10.74}}]}, "structures": {"about": "Positions in Å of the reacting groups and the atoms that hold them, with the vacuum along +z. The minima and saddles are r²SCAN+rVV10's. The slab is periodic in its plane, so two bonded atoms may be printed a cell apart.", "the surface before the step": "Sn13 6.42 0.00 15.54; F78 7.06 1.93 15.56; F79 6.42 0.00 17.41; F80 6.42 0.00 13.65; F83 8.35 -0.64 15.56; F92 5.78 -1.93 15.56; F117 4.49 0.64 15.56", "the surface after the step": "Sn13 6.42 0.00 15.62; F78 7.06 1.94 15.53; F80 6.42 0.00 13.73; F83 8.36 -0.64 15.53; F92 5.78 -1.94 15.54; F117 4.48 0.64 15.53; Cl152 6.42 0.00 17.88"}, "run_times": ["search for a molecule's low forms with the learned potential OrbMol-v2, 2 runs (2 atoms): 9 to 16 s each on 8 vCPUs (AMD EPYC).", "search for the step's paths with the learned potential PET-MAD and D3(BJ), 2 runs (152 atoms): 8,826 to 8,879 s each on 16 vCPUs (AMD EPYC, Intel Xeon).", "r²SCAN+rVV10 relaxation, with the learned potential PET-MAD choosing the steps, 7 runs (150 to 152 atoms): 50 to 106 s each on 16 vCPUs (AMD EPYC, Intel Xeon).", "r²SCAN+rVV10 single point, with a search for lower electronic states, 7 runs (150 to 152 atoms): 63 to 300 s each on 16 vCPUs (AMD EPYC, Intel Xeon).", "r²SCAN+rVV10 relaxation of a molecule in the DFT code, with the learned potential PET-MAD choosing the steps, 3 runs (2 atoms): 9 to 19 s each on 8 vCPUs (AMD EPYC, Intel Xeon).", "r²SCAN+rVV10 single point of a molecule in the DFT code, with a search for lower electronic states, 5 runs (2 atoms): 14 to 37 s each on 8 vCPUs (AMD EPYC, Intel Xeon).", "r²SCAN+rVV10 search for saddles and their ends in the DFT code, with the learned potential PET-MAD choosing the steps, 2 runs (152 atoms): 5,972 to 6,055 s each on 16 vCPUs (Intel Xeon).", "search for the lowest product with the learned potential PET-MAD and D3(BJ) (152 atoms): 490 s on 16 vCPUs (AMD EPYC).", "rev-vdW-DF2 single point of a molecule in the DFT code, with a search for lower electronic states, 4 runs (2 atoms): 15 to 21 s each on 8 vCPUs (AMD EPYC, AMD EPYC 9755).", "RPBE single point of a molecule in the DFT code, with a search for lower electronic states, 4 runs (2 atoms): 9 s each on 8 vCPUs (AMD EPYC, AMD EPYC 9755).", "HSE06-D3(BJ) single point of a molecule in the DFT code, with a search for lower electronic states, 4 runs (2 atoms): 12 to 19 s each on 8 vCPUs (AMD EPYC, Intel Xeon).", "ωB97M-V single point of a molecule in the DFT code, with a search for lower electronic states, 4 runs (2 atoms): 39 to 66 s each on 8 vCPUs (AMD EPYC, AMD EPYC 9755).", "rev-vdW-DF2 single point, with a search for lower electronic states, 6 runs (150 to 152 atoms): 56 to 235 s each on 16 vCPUs (AMD EPYC, AMD EPYC 9755, Intel Xeon).", "RPBE single point, with a search for lower electronic states, 6 runs (150 to 152 atoms): 42 to 80 s each on 16 vCPUs (AMD EPYC, AMD EPYC 9755, Intel Xeon, Intel Xeon 6975P-C).", "HSE06-D3(BJ) single point, with a search for lower electronic states, 4 runs (150 to 152 atoms): 17 to 21 s each on one H100.", "ωB97M-V single point, with a search for lower electronic states, 4 runs (150 to 152 atoms): 34 to 41 s each on one H100.", "r²SCAN+rVV10 force constants by finite differences in the DFT code, 4 runs (150 to 152 atoms): 644 to 825 s each on 16 vCPUs (AMD EPYC, Intel Xeon).", "r²SCAN+rVV10 force constants by finite differences in the DFT code, 2 runs (2 atoms): 25 to 31 s each on 8 vCPUs (AMD EPYC, Intel Xeon).", "HSE06-D3(BJ) single point, with a search for lower electronic states, 2 runs (150 atoms): 19 s each on one H200.", "ωB97M-V single point, with a search for lower electronic states, 2 runs (150 atoms): 39 to 40 s each on one H200.", "search for low forms with the learned potential PET-MAD and D3(BJ) (150 atoms): 2,541 s on 16 vCPUs (AMD EPYC).", "r²SCAN+rVV10 relaxation of a molecule in the DFT code, with the learned potential OrbMol-v2 choosing the steps, 2 runs (2 atoms): 12 to 13 s each on 16 vCPUs (AMD EPYC)."]}